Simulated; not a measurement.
{"formula": "Ca2BN2H", "space_group": "Pnma", "property": "electronic permittivity and Born charges", "method": {"name": "HSE06 perturbation theory, with the ions held, on the structure from r²SCAN", "program": "dft", "known_error": "In our tests of HSE06 on 19 crystals without moments, the electronic permittivity was typically 2% from the measured one, and at worst 35% too low, but no tested crystal was molecular or hydrogen-bonded."}, "notes": ["The indices and the reflectance, at normal incidence, hold well below the gap and above the vibrations, and the polarisability is by Clausius and Mossotti's relation. A single permittivity is a mean over directions, and the single index and the reflectance follow from the mean electronic permittivity. The principal indices are listed lowest first, and the birefringence is their spread.", "Tensors have x along a and y in the plane of a and b, and a Born tensor is that of the atom at its site's listed position, with a row for each direction of the field. An element's sites are numbered in the structure's order.", "The structure's stability wasn't tested in HSE06.", "The remaining notes are on the crystal's structure and ground state.", "The gap in r²SCAN is typically 20 to 30% too narrow, by our tests."], "caution": "Some of these results are doubtful; see the notes after them.", "structure": {"cell": {"a": 9.158, "b": 3.654, "c": 9.953}, "sites": [["Ca", "4c", 0.0264, 0.25, 0.1557], ["Ca", "4c", 0.1768, 0.25, 0.5241], ["B", "4c", 0.2344, 0.25, 0.8236], ["N", "4c", 0.1525, 0.25, 0.9359], ["N", "4c", 0.321, 0.25, 0.7171], ["H", "4c", 0.4592, 0.25, 0.104]], "relaxed_in": "r²SCAN", "starting_structure": "a measured one from the Crystallography Open Database"}, "values": {"electronic_permittivity": 3.75, "refractive_index": 1.94, "principal_refractive_indices": [1.863, 1.916, 2.023], "birefringence": 0.16, "reflectance_below_the_gap": 0.102, "electronic_polarisability_Å3_per_formula_unit": 9.5, "electronic_permittivity_tensor": [[3.67, 0, 0], [0, 3.47, 0], [0, 0, 4.09]], "born_charges_e": [{"site": "Ca1", "mean": 2.45, "tensor": [[2.6, 0, 0.04], [0, 2.39, 0], [0.02, 0, 2.36]]}, {"site": "Ca2", "mean": 2.16, "tensor": [[1.9, 0, -0.12], [0, 2.2, 0], [0.08, 0, 2.4]]}, {"site": "B", "mean": 0.96, "tensor": [[0.88, 0, -1.49], [0, -0.11, 0], [-1.56, 0, 2.11]]}, {"site": "N1", "mean": -2.3, "tensor": [[-2.21, 0, 0.55], [0, -1.74, 0], [0.69, 0, -2.94]]}, {"site": "N2", "mean": -2.32, "tensor": [[-2.23, 0, 0.59], [0, -1.78, 0], [0.61, 0, -2.95]]}, {"site": "H", "mean": -0.95, "tensor": [[-0.94, 0, -0.06], [0, -0.95, 0], [0.02, 0, -0.97]]}]}, "ground_state": {"method": "r²SCAN", "program": "dft", "energy_above_hull_meV_per_atom": 0, "magnetic_order": "none"}, "notes_on_the_results": {"notes": ["Those differ slightly, which adds to the error of any difference between the runs, and can by itself fail a check.", "The field's k-mesh was a little too coarse. So HSE06's response is corrected by two thirds of the change that r²SCAN shows from that mesh to a converged one, since HSE06's electronic permittivity changed by about that share in our tests. Uncorrected, the mean electronic permittivity is 3.70."]}, "run_times": {"this_property": ["HSE06 single point (24 atoms, 8 k-points): 11 s on 16 vCPUs (AMD EPYC).", "HSE06 DFPT permittivity and Born charges with their ground state (24 atoms, 8 k-points): 7.0 min on 16 vCPUs (AMD EPYC).", "r²SCAN DFPT permittivity and Born charges with their ground state (24 atoms, 8 k-points): 97 s on 4 vCPUs (AMD EPYC).", "r²SCAN DFPT permittivity and Born charges with their ground state (24 atoms, 32 k-points, further k-points of its own for the field's response): 15 s on 16 vCPUs (AMD EPYC).", "Together these used 2.1 vCPU-hours."]}}